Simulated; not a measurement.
{"formula": "Cs4Mg3F10", "space_group": "Cmce", "property": "electronic permittivity and Born charges", "method": {"name": "HSE06 perturbation theory, with the ions held, on the structure from r²SCAN", "program": "dft", "known_error": "In our tests of HSE06 on 19 crystals without moments, the electronic permittivity was typically 2% from the measured one, and at worst 35% too low."}, "notes": ["The indices and the reflectance, at normal incidence, hold well below the gap and above the vibrations, and the polarisability is by Clausius and Mossotti's relation. A single permittivity is a mean over directions, and the single index and the reflectance follow from the mean electronic permittivity. The principal indices are listed lowest first, and the birefringence is their spread.", "Tensors have x along a and y in the plane of a and b, and a Born tensor is that of the atom at its site's listed position, with a row for each direction of the field. An element's sites are numbered in the structure's order.", "The structure's stability wasn't tested in HSE06.", "The remaining notes are on the crystal's structure and ground state.", "The gap of a halide in r²SCAN is typically 25 to 35% too narrow, by our tests."], "structure": {"cell": {"a": 6.127, "b": 14.559, "c": 13.628}, "sites": [["Cs", "8f", 0, 0.0509, 0.3612], ["Cs", "8f", 0, 0.246, 0.1071], ["Mg", "4a", 0, 0, 0], ["Mg", "8f", 0, 0.1166, 0.8427], ["F", "8e", 0.25, 0.3902, 0.25], ["F", "8f", 0, 0.0257, 0.1428], ["F", "8f", 0, 0.2478, 0.8518], ["F", "16g", 0.2101, 0.0962, 0.96]], "relaxed_in": "r²SCAN", "starting_structure": "a measured one from the Crystallography Open Database"}, "values": {"electronic_permittivity": 2.14, "refractive_index": 1.46, "principal_refractive_indices": [1.46, 1.464, 1.469], "birefringence": 0.009, "reflectance_below_the_gap": 0.036, "electronic_polarisability_Å3_per_formula_unit": 20.0, "electronic_permittivity_tensor": [[2.16, 0, 0], [0, 2.14, 0], [0, 0, 2.13]], "born_charges_e": [{"site": "Cs1", "mean": 1.34, "tensor": [[1.35, 0, 0], [0, 1.36, 0.07], [0, 0.07, 1.31]]}, {"site": "Cs2", "mean": 1.33, "tensor": [[1.37, 0, 0], [0, 1.37, 0.08], [0, 0.08, 1.24]]}, {"site": "Mg1", "mean": 1.99, "tensor": [[1.99, 0, 0], [0, 1.96, -0.08], [0, -0.06, 2.02]]}, {"site": "Mg2", "mean": 2.05, "tensor": [[2.05, 0, 0], [0, 2.02, -0.03], [0, -0.02, 2.06]]}, {"site": "F1", "mean": -1.12, "tensor": [[-1.19, 0, 0.11], [0, -1.03, 0], [0.12, 0, -1.15]]}, {"site": "F2", "mean": -1.14, "tensor": [[-1.11, 0, 0], [0, -1.12, -0.02], [0, -0.03, -1.2]]}, {"site": "F3", "mean": -1.16, "tensor": [[-1.16, 0, 0], [0, -1.31, -0.02], [0, -0.02, -1.02]]}, {"site": "F4", "mean": -1.14, "tensor": [[-1.16, -0.04, -0.05], [-0.04, -1.14, 0.04], [-0.04, 0.04, -1.12]]}]}, "ground_state": {"method": "r²SCAN", "program": "dft", "energy_above_hull_meV_per_atom": 0, "magnetic_order": "none"}, "run_times": {"this_property": ["HSE06 single point (34 atoms, 6 k-points): 16 s on 16 vCPUs (AMD EPYC).", "HSE06 DFPT permittivity and Born charges with their ground state (34 atoms, 6 k-points, further k-points of its own for the field's response): 1.7 min on 32 vCPUs (Intel Xeon).", "Together these used 58 vCPU-minutes."]}}